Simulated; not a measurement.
{"formula": "GdRhIn2", "space_group": "Cmcm", "property": "magnetic moments under pressure", "method": {"name": "r²SCAN, from cells of slightly less and more volume with the shape and atoms relaxed, at 0 K", "program": "dft", "known_error": "In our tests of r²SCAN on three strongly magnetic metals, the net moment's fall with pressure was within 12% of the measured one in two of them, but three times too small in YFe₂, and in 29 crystals whose d ln m/d ln V was 1 or more, another meta-GGA found no magnetic order in half, and typically differed by a factor of two in the rest."}, "notes": ["The remaining notes are on the crystal's structure and ground state.", "r²SCAN can choose the wrong magnetic order in a metal."], "values": {"log_moment_slope_with_log_volume": 0.04, "hydrostatic_bulk_modulus_GPa": 93.3}, "structure": {"cell": {"a": 4.412, "b": 10.176, "c": 7.794}, "sites": [["Gd", "4c", 0, 0.0671, 0.25], ["Rh", "4c", 0, 0.7874, 0.25], ["In", "8f", 0, 0.355, 0.0507]], "relaxed_in": "r²SCAN", "starting_structure": "a calculated one from the Materials Project"}, "ground_state": {"method": "r²SCAN", "program": "dft", "energy_above_hull_meV_per_atom": 0, "magnetic_order": "ferromagnetic"}, "notes_on_the_results": {"notes": ["With 2% less and more volume (steps of 0.02 in ln V), and the shape and atoms relaxed, in the same magnetic order, the pressure changes by +1.96 and −1.78 GPa, which is a bulk modulus of 93.3 GPa. Each 1% of volume changes a by 0.22%, b by 0.37% and c by 0.41%.", "The integral of the spin density's size, which is 1.91 μB per atom, changes by −0.08% when squeezed and by +0.07% when stretched, so d ln m/d ln V is 0.04. The net moment changes by +0.001 and −0.002 μB per formula unit."]}, "run_times": {"this_property": ["r²SCAN relaxation in a fixed cell, 8 runs (8 atoms, 540 k-points, spin-polarised): from 28 s (2 steps) to 49 s (4 steps) on 16 vCPUs (AMD EPYC), summing to 4.8 min."]}}